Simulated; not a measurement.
{"property": "hyperfine couplings of a paramagnetic defect, as ESR and ENDOR would see them", "host": "wurtzite AlN", "formula": "AlN", "defect": "Ge on a site of N", "symbol": "Ge_N", "charge": 2, "spin_S": "3/2", "method": "Every coupling is calculated by DFT, and not measured, in the plane-wave PAW program VASP 6.6.1 (a patched build), with the tensors as in Szász, Hornos, Marsman and Gali (Phys. Rev. B 88, 075202). Each is under its method's name: the screened hybrid HSE06; DD-PBE0, an unscreened hybrid with a share of 1/ε∞ = 0.236 of exact exchange (with ε∞ from r²SCAN in our DFT code); the meta-GGA r²SCAN; or the GGA PBEsol. With less exact exchange a trapped carrier tends to spread further. The cell has 160 sites, on r²SCAN's lattice from our DFT code, with the Γ point alone, a cutoff of 400 eV and the PAW files Al_GW, Ge_d_GW and N. The starting structure and the spin came from an earlier search over sites, shapes and spins, in r²SCAN and HSE06 in our DFT code. HSE06 relaxed it at that spin, aiming at forces under 0.05 eV/Å. Each method was then made self-consistent at that one structure and spin, from HSE06's orbitals. To show the one k-point's error, which is probably smaller in the hybrids, PBEsol was also run on a 2×2×2 Monkhorst–Pack mesh. The contact term includes VASP's perturbative term for the core's polarisation at N, which VASP finds with a GGA's potential in every method. It leaves out the frozen core's polarisation at Al and Ge. No zero-field splitting is given, since this method can't give one for spins on heavier atoms or on separate anions. The calculation is scalar-relativistic, with no spin–orbit coupling, and so has no g shift and no orbital term. It has no vibrations either. Nuclear spins, moments and abundances are from EasySpin's table, after Stone (IAEA INDC(NDS)-0658 and 0650).", "lab_check": "For nuclei other than transition-metal guests' own, the method passed its check against 73 measured couplings of 45 centres: HSE06's median error in a coupling's size was 7%, with 65 within 30%. DD-PBE0's was 7%, r²SCAN's 10% and PBEsol's 19%. HSE06's median error in 16 measured quadrupole couplings' sizes was 8%, and 58 of 71 centres had the point group of their source's model. Signs weren't checked, and many of the measured values were read from abstracts or from others' tables. Another 8 measured centres have no finished calculation.", "known_error": "In tests in HSE06 on a few centres, the largest coupling of the atom with the most spin changed by up to 7% in a cell twice as large (5 centres, in SiC, AlN, Si₃N₄ and HfO₂), by up to 3% with a higher cutoff and finer grids (9 centres), and by under 1% when relaxed further (10). In the first two of those tests, weaker couplings changed by up to 11% and 6%. All of those were at the Γ point. For five more centres in smaller cells of InGaZnO₄, In₂O₃ and ZnO, three of them at a mean-value point, the higher cutoff and finer grids changed none by over 4%. In narrower gaps the spin reaches further, and the errors are larger: for Se⁺ in Si, in PBEsol, 512 sites on a mesh changed the nearest Si's coupling by about 20%, and a weaker one by over a factor of two. Each PAW file was tested on a few small radicals or free ions, against all-electron X2C in PySCF in the same functional, with the coupling's operator by our own code. Each isotope below has VASP's error in a for the worst test with s-like spin, and for the worst with pure p or d spin, whose a comes from polarisation alone, where there was such a test. Those errors are percentages of the all-electron HSE06 value, and a positive one lies on the side away from zero. With p or d spin, much of r²SCAN's and PBEsol's difference from HSE06 in a is this error in the core's treatment, so b and the atoms' spins compare the functionals more fairly. The field gradients weren't tested in that way. Quadrupole couplings of B, Zn, Ga, Ge and In may be somewhat off. Searching 47 defects again, with three times the random moves, found a state that was over 0.1 eV lower at 5 of their 154 stable charges (3%), all in oxides.", "definitions": "Couplings are for H = S·A·I, with the state's whole spin S, and include the sign of the isotope's magnetic moment. The isotropic part a is the contact term. The axial part b is half of the dipolar principal value of largest size, so an axial tensor has a + 2b along its axis and a − b across it. At g = 2, 28.0 MHz splits a line by 1 mT. Vzz is the electric field gradient's principal value of largest size, and η is |Vxx − Vyy|/|Vzz|. In the methods other than HSE06, b and Vzz are from the principal values whose axes lie nearest to HSE06's. An atom's spin is the net spin, in electrons, of all the space that is nearer to it than to any other atom, so a vacancy's is shared among its neighbours. The parts by angular momentum are those within its PAW sphere, which misses much of a diffuse orbital and can take in some of a neighbour's. Places are in Å from the defect's middle. They and the axes are in the Cartesian frame of the primitive cell below. A small v is a vacancy.", "notes": ["The quadrupole coupling of Al may be somewhat too small, through its PAW file."], "structure_in_HSE06": {"in_words": "One Ge lies on a 4-fold site of N, with 4 Al at 2.40 to 2.44 Å and 3 N at 2.96 Å. Of the host's other atoms, these have drawn together: Al–N from 3.08 to 2.11 Å.", "atoms_as_element_x_y_z_spin": ["Ge 0.00 0.00 0.00 1.42", "Al 1.88 1.09 1.03 0.17", "Al -1.87 1.10 1.03 0.17", "Al 0.00 -2.17 1.03 0.17", "Al 0.00 0.01 -2.44 0.07"]}, "spin_on_all_atoms_by_element": {"HSE06": {"Al": 0.65, "Ge": 1.42, "N": 0.93}, "DD-PBE0": {"Al": 0.66, "Ge": 1.41, "N": 0.93}, "r²SCAN": {"Al": 0.63, "Ge": 1.38, "N": 0.99}, "PBEsol": {"Al": 0.68, "Ge": 1.3, "N": 1.02}, "PBEsol on the mesh": {"Al": 0.69, "Ge": 1.3, "N": 1.01}}, "isotopes": {"⁷³Ge": {"I": "9/2", "γ/2π_MHz/T": -1.49, "Q_barn": -0.19, "natural_abundance_percent": 7.73, "tests_on_radicals": {"with s-like spin": {"all_electron_a_in_HSE06_MHz": -209, "VASP's_error_percent": {"HSE06": -3, "r²SCAN": -4, "PBEsol": 0}}, "with pure p spin": {"all_electron_a_in_HSE06_MHz": -60.2, "VASP's_error_percent": {"HSE06": -12, "r²SCAN": -18, "PBEsol": 1}}, "VASP's_error_in_b_in_HSE06_percent": -1}}, "²⁷Al": {"I": "5/2", "γ/2π_MHz/T": 11.103, "Q_barn": 0.1466, "natural_abundance_percent": 100.0, "tests_on_radicals": {"with s-like spin": {"all_electron_a_in_HSE06_MHz": 640, "VASP's_error_percent": {"HSE06": -1, "r²SCAN": -5, "PBEsol": 0}}, "with pure p spin": {"all_electron_a_in_HSE06_MHz": -118, "VASP's_error_percent": {"HSE06": 4, "r²SCAN": 11, "PBEsol": -4}}, "VASP's_error_in_b_in_HSE06_percent": 0}}, "¹⁴N": {"I": "1", "γ/2π_MHz/T": 3.078, "Q_barn": 0.02044, "natural_abundance_percent": 99.632, "tests_on_radicals": {"with s-like spin": {"all_electron_a_in_HSE06_MHz": 127, "VASP's_error_percent": {"HSE06": 2, "r²SCAN": 13, "PBEsol": 5}}, "with pure p spin": {"all_electron_a_in_HSE06_MHz": 26.2, "VASP's_error_percent": {"HSE06": 6, "r²SCAN": 67, "PBEsol": 22}}, "VASP's_error_in_b_in_HSE06_percent": 3}}}, "about_the_shells": "No symmetry was imposed on the runs. The approximate point group has those of the crystal's operations that keep the nearby atoms within 0.07 Å (0.2 Å in a flexible network, if its bonds match), and the main spins and their couplings within 15%, in HSE06 or on a mesh if one was run. Spins and tensors are averaged over it, since the supercell and its k-point often have less symmetry than the defect. Where they split like nuclei by more than that, the group found is too low. A shell is the nuclei of one element that lie about as far from the defect's middle and whose principal values match within about 5% of the largest, by symmetry or by chance. Its values are their mean, and its place, neighbours and axis are those of one of them. Only the defect's own atoms, those with the most spin and the most strongly coupled are given, and none that lies nearly as close to the defect's image in the next cell. The values are for one frozen structure, whose spin can be gathered on fewer atoms than ESR finds. A real centre that hops or tunnels between like distortions shows their average, and one on another of the host's sites may differ.", "approximate_point_group": "C3v", "shells": [{"nucleus": "⁷³Ge", "count": 1, "role": "the defect's own and the one with the most spin in HSE06", "place_Å": "0.00 0.00 0.00", "neighbours": "4 Al at 2.40 to 2.44 Å", "spin_on_each_atom": {"HSE06": 1.418, "DD-PBE0": 1.41, "r²SCAN": 1.383, "PBEsol": 1.302, "PBEsol on the mesh": 1.305}, "spin_in_its_sphere_in_HSE06": {"s": 0.027, "p": 0.941, "d": 0.007}, "isotropic_a_MHz": {"PBEsol": -7.45, "PBEsol on the mesh": -6.75}, "axial_b_MHz": {"HSE06": 0.32, "DD-PBE0": 0.33, "r²SCAN": 0.44, "PBEsol": 0.44, "PBEsol on the mesh": 0.46}, "principal_values_in_HSE06_MHz": [5.78, 4.81, 4.81], "axis_of_b_in_HSE06": "0.00 0.00 1.00", "quadrupole_coupling_eQVzz/h_MHz": {"HSE06": 9.63, "DD-PBE0": 9.58, "r²SCAN": 9.27, "PBEsol": 7.09, "PBEsol on the mesh": 8.71}, "η_in_HSE06": 0.0}, {"nucleus": "²⁷Al", "count": 3, "place_Å": "1.88 1.09 1.03", "from_the_nearest_atom_with_the_most_spin_Å": 2.4, "neighbours": "3 N at 1.84 Å and 1 Ge at 2.40 Å", "spin_on_each_atom": {"HSE06": 0.165, "DD-PBE0": 0.166, "r²SCAN": 0.157, "PBEsol": 0.16, "PBEsol on the mesh": 0.161}, "spin_in_its_sphere_in_HSE06": {"s": 0.006, "p": 0.041, "d": 0.021}, "isotropic_a_MHz": {"HSE06": 14.2, "DD-PBE0": 14.6, "r²SCAN": 16.1, "PBEsol": 17.5, "PBEsol on the mesh": 18.1}, "axial_b_MHz": {"HSE06": 6.74, "DD-PBE0": 6.75, "r²SCAN": 6.49, "PBEsol": 6.33, "PBEsol on the mesh": 6.36}, "principal_values_in_HSE06_MHz": [27.7, 7.57, 7.44], "axis_of_b_in_HSE06": "0.81 0.47 0.36", "quadrupole_coupling_eQVzz/h_MHz": {"HSE06": 17.5, "DD-PBE0": 17.5, "r²SCAN": 16.3, "PBEsol": 16.1, "PBEsol on the mesh": 16.2}, "η_in_HSE06": 0.05}, {"nucleus": "²⁷Al", "count": 1, "place_Å": "0.00 0.01 -2.44", "from_the_nearest_atom_with_the_most_spin_Å": 2.44, "neighbours": "4 N at 1.86 to 2.11 Å, 1 Ge at 2.44 Å and 3 Al at 2.61 Å", "spin_on_each_atom": {"HSE06": 0.074, "DD-PBE0": 0.074, "r²SCAN": 0.067, "PBEsol": 0.074, "PBEsol on the mesh": 0.074}, "spin_in_its_sphere_in_HSE06": {"s": -0.004, "p": 0.013, "d": 0.018}, "isotropic_a_MHz": {"HSE06": -14.5, "DD-PBE0": -14.1, "r²SCAN": -13.2, "PBEsol": -7.67, "PBEsol on the mesh": -7.78}, "axial_b_MHz": {"HSE06": 2.99, "DD-PBE0": 2.99, "r²SCAN": 2.78, "PBEsol": 2.73, "PBEsol on the mesh": 2.71}, "principal_values_in_HSE06_MHz": [-17.5, -17.5, -8.5], "axis_of_b_in_HSE06": "0.00 0.00 1.00", "quadrupole_coupling_eQVzz/h_MHz": {"HSE06": 13.2, "DD-PBE0": 13.1, "r²SCAN": 12.3, "PBEsol": 12.1, "PBEsol on the mesh": 12.1}, "η_in_HSE06": 0.0}, {"nucleus": "¹⁴N", "count": 3, "place_Å": "-1.60 0.94 -2.31", "from_the_nearest_atom_with_the_most_spin_Å": 2.96, "neighbours": "4 Al at 1.86 to 1.90 Å", "spin_on_each_atom": {"HSE06": 0.101, "DD-PBE0": 0.102, "r²SCAN": 0.107, "PBEsol": 0.106, "PBEsol on the mesh": 0.106}, "spin_in_its_sphere_in_HSE06": {"s": 0.007, "p": 0.067}, "isotropic_a_MHz": {"HSE06": 5.8, "DD-PBE0": 5.76, "r²SCAN": 6.74, "PBEsol": 4.92, "PBEsol on the mesh": 4.91}, "core's_part_of_a_in_HSE06_MHz": -1.63, "axial_b_MHz": {"HSE06": 1.76, "DD-PBE0": 1.77, "r²SCAN": 1.9, "PBEsol": 1.76, "PBEsol on the mesh": 1.75}, "principal_values_in_HSE06_MHz": [9.33, 4.05, 4.03], "axis_of_b_in_HSE06": "0.56 -0.33 0.76", "quadrupole_coupling_eQVzz/h_MHz": {"HSE06": -0.25, "DD-PBE0": -0.26, "r²SCAN": -0.27, "PBEsol": -0.26, "PBEsol on the mesh": -0.25}, "η_in_HSE06": 0.74}, {"nucleus": "¹⁴N", "count": 6, "place_Å": "-3.16 0.01 0.28", "from_the_nearest_atom_with_the_most_spin_Å": 3.17, "neighbours": "4 Al at 1.84 to 1.91 Å", "spin_on_each_atom": {"HSE06": 0.067, "DD-PBE0": 0.068, "r²SCAN": 0.071, "PBEsol": 0.072, "PBEsol on the mesh": 0.07}, "spin_in_its_sphere_in_HSE06": {"s": 0.004, "p": 0.045}, "isotropic_a_MHz": {"HSE06": 3.44, "DD-PBE0": 3.42, "r²SCAN": 4.08, "PBEsol": 2.87, "PBEsol on the mesh": 3.16}, "core's_part_of_a_in_HSE06_MHz": -1.11, "axial_b_MHz": {"HSE06": 1.25, "DD-PBE0": 1.25, "r²SCAN": 1.34, "PBEsol": 1.28, "PBEsol on the mesh": 1.21}, "principal_values_in_HSE06_MHz": [5.94, 2.2, 2.18], "axis_of_b_in_HSE06": "1.00 -0.02 -0.02", "quadrupole_coupling_eQVzz/h_MHz": {"HSE06": 0.26, "DD-PBE0": 0.26, "r²SCAN": 0.26, "PBEsol": 0.24, "PBEsol on the mesh": 0.24}, "η_in_HSE06": 0.41}, {"nucleus": "²⁷Al", "count": 3, "place_Å": "-1.65 0.96 -4.21", "from_the_nearest_atom_with_the_most_spin_Å": 4.63, "neighbours": "4 N at 1.85 to 1.94 Å and 1 Al at 2.61 Å", "spin_on_each_atom": {"HSE06": 0.009, "DD-PBE0": 0.009, "r²SCAN": 0.01, "PBEsol": 0.011, "PBEsol on the mesh": 0.011}, "spin_in_its_sphere_in_HSE06": {"s": 0.001, "p": 0.004, "d": 0.002}, "isotropic_a_MHz": {"HSE06": 3.77, "DD-PBE0": 3.85, "r²SCAN": 4.44, "PBEsol": 4.58, "PBEsol on the mesh": 4.81}, "axial_b_MHz": {"HSE06": 0.76, "DD-PBE0": 0.77, "r²SCAN": 0.82, "PBEsol": 0.83, "PBEsol on the mesh": 0.83}, "principal_values_in_HSE06_MHz": [5.3, 3.09, 2.92], "axis_of_b_in_HSE06": "-0.07 0.04 1.00", "quadrupole_coupling_eQVzz/h_MHz": {"HSE06": -7.88, "DD-PBE0": -7.88, "r²SCAN": -7.61, "PBEsol": -7.58, "PBEsol on the mesh": -7.54}, "η_in_HSE06": 0.93}, {"nucleus": "¹⁴N", "count": 3, "place_Å": "1.58 0.92 2.83", "from_the_nearest_atom_with_the_most_spin_Å": 3.37, "neighbours": "4 Al at 1.84 to 1.90 Å", "spin_on_each_atom": {"HSE06": 0.048, "DD-PBE0": 0.049, "r²SCAN": 0.05, "PBEsol": 0.052, "PBEsol on the mesh": 0.053}, "spin_in_its_sphere_in_HSE06": {"s": 0.003, "p": 0.032}, "isotropic_a_MHz": {"HSE06": 2.43, "DD-PBE0": 2.43, "r²SCAN": 2.86, "PBEsol": 2.11, "PBEsol on the mesh": 2.21}, "core's_part_of_a_in_HSE06_MHz": -0.79, "axial_b_MHz": {"HSE06": 0.91, "DD-PBE0": 0.91, "r²SCAN": 0.97, "PBEsol": 0.92, "PBEsol on the mesh": 0.93}, "principal_values_in_HSE06_MHz": [4.25, 1.53, 1.52], "axis_of_b_in_HSE06": "0.51 0.29 0.81", "quadrupole_coupling_eQVzz/h_MHz": {"HSE06": 0.21, "DD-PBE0": 0.21, "r²SCAN": 0.21, "PBEsol": 0.2, "PBEsol on the mesh": 0.2}, "η_in_HSE06": 0.47}, {"nucleus": "²⁷Al", "count": 6, "place_Å": "3.15 3.65 0.87", "from_the_nearest_atom_with_the_most_spin_Å": 4.9, "neighbours": "4 N at 1.86 to 1.90 Å", "spin_on_each_atom": {"HSE06": 0.006, "DD-PBE0": 0.006, "r²SCAN": 0.007, "PBEsol": 0.007, "PBEsol on the mesh": 0.008}, "spin_in_its_sphere_in_HSE06": {"p": 0.003, "d": 0.002}, "isotropic_a_MHz": {"HSE06": 2.54, "DD-PBE0": 2.61, "r²SCAN": 3.18, "PBEsol": 3.2, "PBEsol on the mesh": 5.06}, "axial_b_MHz": {"HSE06": 0.59, "DD-PBE0": 0.59, "r²SCAN": 0.63, "PBEsol": 0.65, "PBEsol on the mesh": 0.63}, "principal_values_in_HSE06_MHz": [3.72, 1.98, 1.92], "axis_of_b_in_HSE06": "0.82 0.48 0.32", "quadrupole_coupling_eQVzz/h_MHz": {"HSE06": -3.79, "DD-PBE0": -3.79, "r²SCAN": -3.68, "PBEsol": -3.67, "PBEsol on the mesh": -3.66}, "η_in_HSE06": 0.52}], "agreement_between_methods": {"about": "Each is against HSE06. The overlap is 1 − Σ|s − s′|/Σ(|s| + |s′|) over all atoms, and is 1 where their spins are the same. The counts and the mean are over the shells above that have a principal value of 5 MHz or more in HSE06, and the mean is of the changes' sizes, in the principal value whose axis lies nearest to that of HSE06's largest. DD-PBE0 has nearly HSE06's share of exact exchange in this host, so their agreement is little test.", "DD-PBE0": {"overlap_of_the_atoms'_spins": 1.0, "shells_with_the_same_sign_of_a": "6 of 6", "same_strongest_shell": true, "mean_change_in_the_largest_principal_value_percent": 7}, "r²SCAN": {"overlap_of_the_atoms'_spins": 0.98, "shells_with_the_same_sign_of_a": "6 of 6", "same_strongest_shell": true, "mean_change_in_the_largest_principal_value_percent": 12}, "PBEsol": {"overlap_of_the_atoms'_spins": 0.96, "shells_with_the_same_sign_of_a": "5 of 6", "same_strongest_shell": true, "mean_change_in_the_largest_principal_value_percent": 50}}, "host_crystal": {"space_group": "P6_3mc", "primitive_cell_Å": ["3.1071 0.0000 0.0000", "-1.5536 2.6908 0.0000", "0.0000 0.0000 4.9789"], "supercell_matrix": [[-4, 0, 0], [1, -2, 2], [2, 5, 0]], "nearest_image_Å": 12.4}, "run_times": ["a rough start in PBEsol or PBEsol+U, an HSE06 relaxation, and the couplings in HSE06 and then in the three other methods, and in PBEsol on a mesh, in VASP (160 atoms): 2,516 s on 16 vCPUs (AMD EPYC)."]}